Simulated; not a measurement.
{"formula": "Ca2P2O7", "space_group": "P2_1/c", "property": "vacancy", "of": {"defect": "O vacancy", "site": ["O", "4e", 0.3336, 0.5855, 0.5653], "charge": 0}, "method": {"name": "r²SCAN supercell, relaxed in a fixed cell", "program": "dft", "known_error": "In 25 pure metals the vacancy's energy was 0.3 eV from the measured one on average and up to 1.1 eV off, and O's in twelve oxides 0.8 eV and up to 1.9; no alloy or metallic compound was checked, and of magnetic compounds only two oxides, whose O vacancies were 0.3 and 0.9 eV too high."}, "notes": ["It is in a supercell of 88 atoms that repeats every 10.0 Å.", "In the compound the chemical potential of O is at most its element's, and wherever it is lower, the vacancy costs less by as much.", "Only the neutral defect was calculated, though in a crystal with a gap a charged one may cost less.", "An element's sites are numbered in the order in which the structure lists them.", "The remaining notes are on the crystal's structure and ground state.", "A real form can lie above another if it is made at high pressure or temperature. DFT can also misrank two forms, as r²SCAN puts rutile above anatase, and hcp Co above bcc.", "The gap in r²SCAN is typically 20 to 30% too narrow, by our tests."], "caution": "The crystal's structure or ground state is in some doubt; see the notes after the results.", "values": {"formation_energy_with_its_atom_put_in_its_element_eV": 4.06, "the_same_with_no_atom_moved_eV": 5.47, "element_as": "O₂ molecules", "change_of_net_moment_muB": 0.0}, "structure": {"cell": {"a": 5.332, "b": 8.487, "c": 13.751, "beta": 112.95}, "sites": [["Ca", "4e", 0.0204, 0.1859, 0.2643], ["Ca", "4e", 0.3514, 0.1123, 0.5904], ["P", "4e", 0.2996, 0.7353, 0.027], ["P", "4e", 0.4062, 0.5119, 0.6807], ["O", "4e", 0.0746, 0.6579, 0.0522], ["O", "4e", 0.2471, 0.7411, 0.911], ["O", "4e", 0.2503, 0.5994, 0.7358], ["O", "4e", 0.2874, 0.0313, 0.7571], ["O", "4e", 0.3104, 0.1567, 0.163], ["O", "4e", 0.3336, 0.5855, 0.5653], ["O", "4e", 0.432, 0.1456, 0.4153]], "relaxed_in": "r²SCAN", "starting_structure": "a calculated one from the Materials Project"}, "ground_state": {"method": "r²SCAN", "program": "dft", "energy_above_hull_meV_per_atom": 6, "magnetic_order": "none"}, "notes_on_the_results": {"notes": ["Of the sites that DFT relaxed, the cheapest is O6.", "Relaxing moves the nearest atoms: 2 P by 0.19 to 0.38 Å inwards. The distances that shorten by 0.4 Å or more, to under 3.6 Å, are 1 P–P from 2.91 to 2.25 Å, 1 O–P from 3.53 to 3.10 Å, 1 O–P from 4.03 to 3.13 Å, 1 O–P from 4.05 to 3.24 Å, 1 O–P from 4.03 to 3.55 Å, 1 O–O from 4.86 to 3.52 Å and 2 more, which may include new bonds. One further O atom moves by 1.0 Å.", "The crystal's gap in r²SCAN is 6.32 eV, and the vacancy leaves no level deep in it, and no free electrons or holes. Its filled levels lie up to about 0.2 eV above the valence band, so any electrons that it frees lie there or lower.", "A learned potential (PET-OMat) gave DFT its first guesses, and found no other low minimum by pushing the atoms around this vacancy. From the undistorted crystal, DFT reached the same energy. Also relaxed: O5, 0.53 eV higher (its largest move is O's 0.39 Å, its shortest new contact is Ca–P at 3.12 Å and its highest filled level lies about 1.4 eV above the valence band); O2, 0.67 eV higher (its largest move is P's 0.25 Å and its highest filled level lies about 1.5 eV above the valence band); O3, 0.70 eV higher (its largest move is P's 0.26 Å and its highest filled level lies about 1.5 eV above the valence band); O1, 0.77 eV higher; O4, 0.92 eV higher. A further site was relaxed only with that potential, which puts O7 higher, though it can misrank them.", "The remaining notes are on the crystal's structure and ground state.", "The crystal lies 6 meV per atom above another structure of this formula, in space group P4_1."]}, "run_times": {"this_property": ["The learned potential PET-OMat, relaxations of a supercell with a vacancy (87 atoms, 7 defect positions): 2.5 min on 16 vCPUs (AMD EPYC).", "r²SCAN relaxation in a fixed cell, 9 runs (8 k-points): from 33 s (87 atoms, 6 steps) to 57 s (87 atoms, 9 steps) on 16 vCPUs (AMD EPYC), summing to 6.7 min.", "r²SCAN single point, 24 runs: from 12 s (44 atoms, 36 k-points) to 52 s (87 atoms, 8 k-points, spin-polarised) on 16 vCPUs (AMD EPYC), summing to 14 min.", "r²SCAN single point (44 atoms, 16 k-points): 19 s on 4 vCPUs (AMD EPYC).", "Together these used 6.3 vCPU-hours.", "Its runs, timed or not, include those on the perfect crystal, but not any shared ones behind its element's energy."]}}